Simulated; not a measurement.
{"fragment": "cyclo[C(CH2CH3)(O)CCCHCH]", "formula": "C7H7O", "face": "Rh(211)", "about": "Part of a network of reactions for the thermal atomic layer deposition of Rh on itself. The slab was cut from the crystal at rev-vdW-DF2's lattice (a = 3.811 Å), and is 8.4 Å thick, with its lowest 50% of atoms held. It has (111) terraces three atoms wide, between (100) steps. In rev-vdW-DF2's tests of this slab with Cl, CO and an adatom, a finer k-mesh than the energies' moved an energy of adsorption by up to 0.02 eV (1.3%), a wider cell (where the site was the same) by 0.006 eV (0.4%), and more held layers by 0.03 eV (1.7%), where the percentages are of those energies' mean size. The clean slab has no moment in rev-vdW-DF2, but r²SCAN+rVV10 has a magnetic state that is 2 meV an atom lower, which isn't used.", "method": "Plane-wave PAW DFT. rev-vdW-DF2 made the structures and vibrations, from starts that learned potentials proposed, and r²SCAN+rVV10, optB88-vdW and RPBE are single points on those structures. optB88-vdW is close kin to rev-vdW-DF2, so their agreement shows little, and RPBE has no dispersion, so it binds large fragments too weakly. A star marks what is adsorbed. Each fragment is alone in its cell on a clean face, where a film that grows is crowded and rough. Energies are electronic, with no zero-point energy unless they say so. The slab is Rh72, with its lowest 36 atoms held, in a cell of 1.07 nm² by 27.5 Å, with a dipole correction. Its k-mesh is 2×2 shifted for structures and 3×3 for energies, which are extrapolated from a Gaussian smearing of 0.2 eV. Each energy had a search for lower electronic states. rev-vdW-DF2's also tested for a magnet, and the other methods have spin only where it found one. Free molecules and solids were relaxed in rev-vdW-DF2 too, in cells and meshes of their own, and each method has one cutoff for them and the slab. Atoms count as bonded within 1.22 times the sum of their covalent radii plus 0.1 Å, and hollows of different stacking aren't told apart. Wavenumbers are with the slab held still, so by the reduced mass the stretch of a bond to one of its atoms is too low, by up to about half where that atom is much the lighter.", "search": "The learned potential PET-MAD relaxed 112 starts, which were made by docking it at random sites. It then tried 96 changes to the lowest. Another learned potential relaxed 144 more starts. DFT relaxed 5 of the proposed structures.", "known_errors": ["Against 9 binding energies of H, O and small molecules on Ru, Rh and Ir, derived from measurements, the mean absolute error was 0.33 eV (29% of the mean size) in rev-vdW-DF2, 0.49 (43%) in r²SCAN+rVV10, 0.33 (29%) in optB88-vdW and 0.29 (25%) in RPBE. In rev-vdW-DF2, all of them were too strong. RPBE's error is mostly that of NH₃ and two alkanes, which it binds too weakly or not at all. In rev-vdW-DF2, 7 differences between them of over 0.2 eV (0.61 on average) were 25% off, and 100% had the right sign. So rev-vdW-DF2 missed our pass mark (0.2 eV and 25%, with differences under 50% off and 85% right in sign). Trends between faces are barely tested. No measured case had a halogen, a precursor or a large ligand, or was on Mo or a compound.", "A random 75 early fragments were searched again, about three times as hard and from another seed. In rev-vdW-DF2 that found a state over 0.1 eV lower (3% of a mean formation energy) in 6 of them, by at most 0.8 eV. The larger ones among them had had about 50 to 65 starts on PET-MAD, where later ones have 112."], "first_starts_that_became_something_else_on_PET-MAD": {"CH3CH2C(O)CHCHCC*": 6, "[CH3][CH2][C]12[C][C][CH][CH]1[O]2*": 5, "cyclo[C(CH2CH3)(O)CCCHC]* + H*": 2, "CH3CH2C(O)CCCHCH*": 2, "others": 2}, "formation_energy_eV": {"reaction": "7 CH4(g) + H2O(g) → cyclo[C(CH2CH3)(O)CCCHCH]* + 11.5 H2(g)", "rev-vdW-DF2": 6.6, "r²SCAN+rVV10": 7.22, "optB88-vdW": 6.66, "RPBE": 9.62, "range": "3.02 eV, 40% of their mean size (0.62 eV without RPBE)", "signs": "agree"}, "in_rev-vdW-DF2": {"bonded": "O to 1 Rh; C to 2 Rh (×2); C to 1 Rh (×2)", "bonds_to_the_slab_Å": {"O9–Rh(s)": [1.99], "C10–Rh(s)": [2.01, 2.05], "C11–Rh(s)": [2.1, 2.1], "C12–Rh(s)": [2.25], "C14–Rh(s)": [2.18]}, "own_bonds_Å": {"C1–C5": 1.53, "C5–C8": 1.55, "C8–O9": 1.4, "C8–C10": 1.57, "C10–C11": 1.46, "C11–C12": 1.47, "C8–C14": 1.54, "C12–C14": 1.42}, "bader_charge_e": -0.82, "bader_charges_e": {"C1": 0.02, "C5": 0.05, "C8": 0.57, "O9": -0.94, "C10": -0.23, "C11": -0.21, "C12": -0.09, "C14": -0.09}, "work_function_eV": {"clean": 5.15, "with_it": 4.64}, "d_band_centre_of_the_bonded_atoms_when_clean_eV": -1.78, "largest_move_of_a_slab_atom_Å": 0.28, "wavenumbers_cm-1": "74 100 136 160 205 223 261 272 337 366 413 478 506 549 600 647 732 770 803 846 883 923 946 974 1001 1016 1039 1085 1099 1127 1245 1255 1289 1312 1335 1410 1418 1430 2788 2927 2964 2980 3026 3027 3055", "poses_and_their_eV_above_it_on_the_structures_mesh": [["O to 1 Rh; C to 2 Rh (×2); C to 1 Rh (×2)", 0.0], ["O to 2 Rh; C to 2 Rh (×2); C to 1 Rh (×2)", 0.03], ["O to 2 Rh; C to 2 Rh (×2); C to 1 Rh (×2)", 0.06], ["O to 1 Rh; C to 2 Rh (×2); C to 1 Rh (×2)", 0.08]], "structure_Å": "C1 0.00 0.00 2.96; H2 -0.19 -0.44 3.95; H3 1.05 -0.17 2.69; H4 -0.63 -0.55 2.23; C5 -0.34 1.49 2.94; H6 -1.39 1.65 3.25; H7 0.30 2.03 3.66; C8 -0.14 2.14 1.55; O9 1.16 1.85 1.14; C10 -1.27 1.71 0.55; C11 -2.32 2.72 0.53; C12 -1.78 3.90 1.21; H13 -2.39 4.74 1.56; C14 -0.43 3.64 1.61; H15 0.11 4.26 2.33; Rh(s) 1.77 2.57 -0.62; Rh(s) -0.66 1.71 -1.40; Rh(s) -2.08 -0.04 -0.01; Rh(s) -2.75 3.44 -1.40; Rh(s) -4.12 1.76 0.05; Rh(s) -0.33 4.34 -0.45"}, "run_times": ["a search for a fragment's poses with the learned potential PET-MAD (87 atoms): 1,468 s on 16 vCPUs (Intel Xeon).", "relaxations with a learned potential, and not DFT (87 atoms): 24 s on one shared H100.", "rev-vdW-DF2 relaxation of a slab, 6 runs (72 to 87 atoms): 34 to 428 s each on 16 vCPUs (AMD EPYC, Intel Xeon).", "rev-vdW-DF2 single point on a slab, with a search for lower electronic states, 4 runs (72 to 87 atoms): 21 to 1,207 s each on 16 vCPUs (AMD EPYC, Intel Xeon).", "r²SCAN+rVV10 single point on a slab, with a search for lower electronic states, 2 runs (72 to 87 atoms): 139 to 179 s each on 16 vCPUs (AMD EPYC).", "optB88-vdW single point on a slab, with a search for lower electronic states, 2 runs (72 to 87 atoms): 38 to 159 s each on 16 vCPUs (AMD EPYC, Intel Xeon).", "RPBE single point on a slab, with a search for lower electronic states, 2 runs (72 to 87 atoms): 29 to 64 s each on 16 vCPUs (AMD EPYC, Intel Xeon).", "rev-vdW-DF2 force constants of an adsorbate by finite differences in the DFT code, 3 runs (87 atoms): 635 to 1,845 s each on 16 vCPUs (AMD EPYC, Intel Xeon)."]}